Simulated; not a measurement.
{"formula": "Sc2SeSBr2", "space_group": "Pmm2", "property": "spin–orbit splittings at the band edges", "method": {"name": "r²SCAN with spin–orbit coupling", "program": "dft", "known_error": "In our tests on 11 semiconductors with no atom heavier than tellurium, r²SCAN's split-off energies were typically 5% under the measured ones (in Carrier and Wei, arXiv:cond-mat/0403409), while its gaps are usually too narrow, and its spin splittings have had only one test against measurement (Sakano et al., arXiv:1205.3005)."}, "notes": ["The bands, and so the gap, were made self-consistent with spin–orbit coupling, with no atom moved.", "Coordinates of k are in the reciprocal axes of the conventional cell.", "The remaining notes are on the crystal's structure and ground state.", "The gap in r²SCAN+rVV10 is typically 20 to 30% too narrow, by our tests."], "caution": "Some of these results are doubtful; see the notes after them.", "structure": {"cell": {"a": 3.784, "b": 5.242, "c": 7.845}, "sites": [["Sc", "1a", 0, 0, 0], ["Sc", "1d", 0.5, 0.5, 0.261], ["Se", "1b", 0, 0.5, 0.0186], ["S", "1c", 0.5, 0, 0.2235], ["Br", "1b", 0, 0.5, 0.4959], ["Br", "1c", 0.5, 0, 0.7607]], "relaxed_in": "r²SCAN+rVV10", "starting_structure": "a calculated one from the Open Quantum Materials Database"}, "values": {"r²SCAN_gap_without_the_coupling_eV": 1.94, "r²SCAN_gap_with_the_coupling_eV": 1.87, "valence_top_at": "Γ", "conduction_bottom_at": "zone-boundary point k = (0.5, 0, 0)", "valence_spin_splitting_meV": 0, "valence_spin_splitting_coefficient_α_eV_Å": 0.09, "conduction_spin_splitting_meV": 0, "conduction_spin_splitting_coefficient_α_eV_Å": 0.05}, "ground_state": {"method": "r²SCAN+rVV10", "program": "dft", "energy_above_hull_meV_per_atom": 11, "magnetic_order": "none"}, "notes_on_the_results": {"notes": ["Without the coupling, the valence edge at Γ has three levels within 370 meV. With it, the second pair of levels there lies 193 meV lower than the first, and the third 549 meV lower. The closest fit to one threefold level has a split-off energy of 362 meV. That doesn't count as a value, since levels so far apart may be unrelated, and fit by chance.", "Without the coupling, the conduction edge isn't a threefold level that lies clear of the other bands, so it gets no split-off energy.", "Spins at the valence edge: the band's two branches lie within 1 meV of each other. Near Γ they part by 2αk, with a linear coefficient α of 0.09 eV Å along [1 0 0] and next to nothing across it. The spins keep mostly to one axis, along [0 1 0]. Their component along it makes up 97% of their squared length, with each direction of k weighted by its splitting squared. Rashba's pattern makes up 66% of the spins' squared length, with the same weights.", "Spins at the conduction edge: the band's two branches lie within 1 meV of each other. Near the zone-boundary point k = (0.5, 0, 0) they part by 2αk, with a linear coefficient α of 0.05 eV Å along [0 1 0] and next to nothing across it. The spins keep mostly to one axis, along [1 0 0]. Their component along it makes up 100% of their squared length, with each direction of k weighted by its splitting squared. Rashba's pattern makes up 47% of the spins' squared length, with the same weights."]}, "run_times": {"this_property": ["r²SCAN single point, 2 runs (6 atoms): 8 s (60 k-points) and 13 s (240 k-points) on 4 vCPUs (Intel Xeon).", "r²SCAN single point with band energies, 2 runs (6 atoms, 60 k-points): 6 s (bands at 8 k-points) and 17 s (bands at 88 k-points) on 4 vCPUs (Intel Xeon).", "r²SCAN+SOC single point with band energies (6 atoms, 60 k-points, with a search for the band edges over many further k-points): 15 s on 16 vCPUs (Intel Xeon).", "Together these used 6.9 vCPU-minutes."]}}